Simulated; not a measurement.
{"what": "The least recoil energy that knocks O off a surface, as in sputtering and in the ion step of plasma atomic layer etching", "surface": "a rearranged form of amorphous Al₂O₃ with F", "kick": "It's given to the O atom, along the outward normal.", "series": "Other records change the material, its ending, the modifier, its coverage, the kicked atoms or the angle.", "method": "Born–Oppenheimer molecular dynamics in plane-wave PAW DFT, with r²SCAN in VASP, a cutoff of 400 eV and no dipole correction. It has Γ alone, Gaussian smearing of 0.08 eV, whose free energy it follows, and the PAW files Al, F, H and O.", "search": "The kicked atoms are given one common velocity, and the rest start still, at 0 K. Velocity Verlet moves them on VASP's forces, with no thermostat and a time step that keeps each move under about 0.1 Å. As bonds stretch, the electrons are solved again from spin-polarised starts, and a lower state is taken. A trial near the threshold then goes back to about where that state became the lower. The energy that it still gains is added to the outward motion of the kicked atoms and their ligands. A trial ends once the leading atom has turned back, or has come clear, with whatever it carries, by 2.5 Å more than the covalent radii's sum and at least 4 Å, or by 0.8 Å less once it's over the whole slab and pulled by under 0.2 eV/Å. One that does neither in 1.6 ps or 700 steps, or that nears the slab's next image, counts as not leaving. One that is clear counts as leaving if it has energy to spare. That is its kinetic energy along the normal, less the binding that remains and the numerical drift of the total energy, of which a hot molecule, or one with atoms that weren't kicked, is charged only its rise's share. The binding comes from the slab and the fragment calculated apart, each neutral and as it stands. Kicks are tried until one that takes it off and one that doesn't lie within 6%. That assumes that a stronger kick never does less, which can fail where the atom runs into others or can take them with it. Where that seemed likely, a weaker kick was tried too.", "limits": "This is one site and one direction, and counts only the first flight. What leaves is taken to be neutral, and the electrons stay in their lowest state that was found. Their total spin is free to change, which a real flight may be too quick for, and would then cost more. There are no vibrations, which would spread the threshold, and no spin–orbit coupling, which would lower it for a heavy open-shell atom. It isn't the ion energy at which sputtering begins, since an ion passes on only part of its energy, and that has to be turned outwards.", "check_against_measurements": "Three thresholds in r²SCAN were checked against electron-beam damage. A threshold's largest part is the energy to free an atom, which was checked by 24 elements' cohesive energies, without zero-point or spin–orbit terms. In r²SCAN those are a mean of 0.36 eV (6%) off, and the differences between elements 0.51 eV (25%), of which 94% have the right sign. The three thresholds meet the marks that were set beforehand, and those differences miss theirs, of 20%. Neither check has a surface of this sort, so it's unchecked.", "slab": "Al₃₆F₈H₆O₅₃, over 111 Å². The slab was cut from a glass that the learned potential PET-MAD-S 1.6 quenched from the melt, and that r²SCAN+rVV10 relaxed to zero stress. Its lower part is held, and carries three split water molecules. That potential placed the water, and annealed the slab, and r²SCAN+rVV10 then chose among several forms. The top's F atoms took the places of the hydroxyls from four split water molecules. This is one patch of 1.1 nm² of one glass, whose sites differ from each other and from other patches'. All that, and any count in its name, describes the surface as it was first made. A further search with nothing added, on learned potentials and then in DFT, found a rearranged form, which is the start here. Its energy against the first, in eV a cell, is -1.16 in r²SCAN+rVV10, -1.45 in RPBE and -1.20 in rev-vdW-DF2. Back bonds broken: 5 Al–O and 3 Al–F. New ones: 3 Al–F and 3 Al–O. Some F has gone into the slab, down to 3.6 Å under its top cation. A real surface needn't have this form. Its lattice is r²SCAN+rVV10's, from our DFT code. Its free atoms were relaxed in r²SCAN in VASP, to a largest force of 0.04 eV/Å.", "threshold_in_r²SCAN": {"eV": 10.7, "between_eV": [10.39, 10.96], "found": "as the middle of those two kicks, to within 2.7%", "the_O_leaves_just_above_it_as": "O", "ratio_to_the_frozen_removal_energy": 1.16}, "the_kicked_atoms": {"about": "In r²SCAN, before the kick. Bonds are judged by distance, up to 1.25 times the covalent radii's sum, but none is counted between a compound's cations, and only one for an H on a non-metal. Bader's charges scatter by about 0.1 e between like atoms.", "kicked_mass_Da": 16.0, "depth_of_the_O_under_the_highest_atom_Å": 2.28, "bonds_to_the_rest_Å": {"O–Al": [1.69, 1.72]}, "Bader_charges_e": {"the_kicked_O": -1.61, "mean_of_the_atoms_that_hold_it": {"Al": 2.49}}, "the_slab's_gap_on_these_k_points_eV": 4.74}, "frozen_removal_energy": {"about": "The energy to take the kicked atoms far away with every atom frozen, theirs and the slab's, as single points on the r²SCAN structure. The slab and the free atoms are each neutral, and each the lowest that a few starting spins led to. The other methods start from r²SCAN's electronic states, and only rVV10 has long-range dispersion. Nothing relaxes, so it's more than a desorption energy.", "eV": {"r²SCAN": 9.2, "r²SCAN+rVV10": 9.25, "PBEsol": 9.31, "RPBE": 8.52, "HSE06": 8.83}, "the_methods": "agree that it costs energy", "spread_eV": 0.79, "spread_%_of_r²SCAN's": 8.5, "moments_in_r²SCAN_μB": {"free O": 2, "the slab that is left": 0.0}}, "trials_in_r²SCAN": [{"kick_eV": 10.39, "outcome": "the O turned back", "after_fs": 74, "steps_calculated": 45, "highest_rise_Å": 2.59, "gained_by_changes_of_spin_state_eV": 0.04, "drift_of_the_total_energy_%_of_the_kick": 0.9}, {"kick_eV": 10.96, "outcome": "O leaves", "after_fs": 82, "steps_calculated": 49, "highest_rise_Å": 3.48, "kinetic_energy_along_the_normal_eV": 0.21, "binding_that_remains_eV": 0.09, "spare_eV": 0.02, "gained_by_changes_of_spin_state_eV": 0.1, "drift_of_the_total_energy_%_of_the_kick": 0.9}, {"kick_eV": 13.18, "outcome": "O leaves", "after_fs": 41, "steps_calculated": 43, "highest_rise_Å": 3.36, "kinetic_energy_along_the_normal_eV": 3.11, "binding_that_remains_eV": 0.09, "spare_eV": 2.94, "gained_by_changes_of_spin_state_eV": 0.11, "drift_of_the_total_energy_%_of_the_kick": 0.6}], "the_slowest_flight_that_left": {"about": "In r²SCAN, after the kick of 10.96 eV. The rise, the kinetic energy and the pull are along the normal, for the centre of mass of the kicked atoms with any ligands that hung on them, less any that have broken away. Their moment is that within the PAW spheres, which hold only part of it.", "columns": ["fs", "rise_Å", "kinetic_energy_eV", "the_cell's_potential_energy_eV", "pull_back_eV_per_Å", "moment_μB"], "rows": [[4.78, 0.54, 9.54, 1.42, 4.95, 0.0], [10.21, 1.07, 6.32, 4.37, 6.56, 0.0], [15.92, 1.5, 3.57, 6.66, 5.93, 0.0], [25.48, 2.02, 1.78, 8.29, 1.92, 1.2], [38.09, 2.52, 0.93, 9.28, 1.42, 1.34], [57.62, 3.04, 0.39, 9.87, 0.63, 1.46]], "hardest_pull_eV_per_Å": 6.59, "at_a_rise_of_Å": 0.98, "as_O_comes_clear": {"angle_from_the_normal_deg": 47, "kinetic_energy_of_its_sideways_motion_eV": 0.24, "kinetic_energy_of_the_slab_eV": 0.68, "largest_move_of_an_atom_of_the_slab_Å": 0.35}}, "least_energy_of_a_particle_that_could_give_the_kick": {"about": "By the kinematics of one elastic head-on collision, from the r²SCAN threshold. They hold only for one direct hit from behind the atom, as by an electron that has crossed a thin foil, and aren't thresholds for a plasma's ions.", "an_ion_eV": {"He": 16.7, "Ne": 10.8, "Ar": 13.1, "Kr": 19.8, "Xe": 27.6}, "an_electron_keV": 72.7}, "tests_of_the_method": {"The frozen removal energy in r²SCAN on a shifted 2×2 mesh": {"eV": 9.25, "difference_eV": 0.04, "difference_%": 0.5}}, "structure": {"about": "In Å, with atoms counted from 0.", "cell": [[10.363, 0.0, 0.0], [-0.074, 10.699, 0.0], [0.0, 0.0, 25.4]], "symbols": ["Al", "Al", "O", "O", "O", "Al", "O", "Al", "O", "O", "O", "Al", "O", "O", "O", "Al", "O", "Al", "Al", "Al", "Al", "O", "O", "O", "O", "Al", "O", "O", "O", "Al", "O", "Al", "O", "Al", "Al", "O", "O", "O", "O", "Al", "O", "O", "Al", "O", "H", "H", "O", "H", "H", "O", "H", "H", "Al", "Al", "O", "O", "O", "O", "O", "Al", "O", "Al", "Al", "O", "O", "Al", "O", "Al", "O", "Al", "Al", "O", "Al", "O", "Al", "O", "O", "Al", "Al", "O", "Al", "O", "O", "O", "Al", "O", "Al", "Al", "O", "O", "Al", "Al", "O", "O", "O", "F", "F", "F", "F", "F", "F", "F", "F"], "positions": [[1.776, 5.05, 4.104], [1.059, 2.227, 4.485], [7.309, 9.059, 3.923], [9.895, 2.857, 3.856], [2.843, 6.349, 4.106], [8.641, 10.293, 4.097], [2.407, 3.369, 4.13], [9.449, 4.684, 4.081], [7.394, 1.112, 4.008], [9.609, 8.793, 4.656], [0.419, 4.942, 5.326], [3.141, 7.388, 5.432], [5.21, 2.731, 4.013], [3.776, 9.044, 5.201], [1.708, 0.529, 4.281], [8.071, 7.672, 4.858], [9.387, 0.712, 5.424], [8.473, 2.212, 4.85], [3.864, 3.176, 5.336], [5.698, 9.097, 4.78], [2.936, 10.63, 5.5], [1.593, 7.613, 6.329], [4.031, 1.361, 5.509], [7.882, 4.029, 4.639], [8.667, 6.339, 3.703], [10.305, 8.272, 6.16], [9.011, 7.104, 6.36], [6.329, 7.542, 5.528], [4.096, 6.629, 6.674], [0.954, 4.024, 6.782], [0.801, 2.328, 6.245], [0.226, 0.58, 6.739], [2.728, 4.054, 6.619], [5.694, 1.061, 4.626], [6.879, 4.149, 6.114], [1.936, 10.629, 6.955], [9.971, 9.604, 7.252], [5.972, 10.427, 5.972], [5.134, 4.168, 6.174], [5.875, 6.843, 7.183], [7.274, 5.504, 7.122], [7.605, 2.534, 6.503], [4.009, 4.947, 7.604], [0.467, 5.129, 2.828], [0.559, 4.656, 2.0], [9.216, 6.821, 3.071], [5.081, 10.394, 3.52], [5.632, 10.403, 2.731], [5.85, 3.325, 3.611], [9.748, 10.666, 2.761], [9.607, 0.713, 2.198], [1.074, 0.032, 3.696], [8.891, 5.938, 7.686], [1.949, 7.225, 8.035], [10.119, 4.625, 7.927], [5.207, 5.763, 8.671], [2.472, 5.643, 8.563], [9.887, 1.321, 8.223], [0.261, 7.442, 8.69], [5.952, 10.183, 7.724], [2.327, 1.406, 9.437], [9.736, 4.351, 9.748], [2.55, 10.398, 8.685], [8.641, 5.891, 9.496], [2.71, 8.535, 8.901], [10.032, 9.144, 8.902], [6.325, 8.404, 8.232], [8.185, 1.786, 8.0], [0.599, 5.505, 10.536], [5.814, 2.834, 11.829], [0.463, 1.204, 9.764], [4.432, 10.56, 8.654], [5.068, 5.817, 10.424], [0.86, 10.187, 9.584], [3.581, 2.547, 9.855], [3.339, 4.043, 10.67], [8.795, 8.553, 10.0], [7.004, 8.412, 9.936], [2.828, 8.298, 10.676], [7.217, 0.479, 8.469], [8.932, 2.544, 12.015], [3.487, 6.651, 10.887], [9.433, 1.133, 10.956], [6.472, 6.938, 10.762], [2.317, 5.364, 10.32], [6.113, 4.517, 11.19], [4.944, -0.034, 10.424], [7.846, 10.913, 11.475], [4.881, 1.727, 10.744], [6.495, 9.962, 10.719], [9.962, 7.014, 10.425], [7.644, 5.523, 11.054], [8.774, 4.119, 11.288], [7.282, 1.835, 12.006], [3.63, 9.714, 11.137], [8.88, 6.652, 11.841], [1.113, 7.953, 11.174], [9.795, 2.575, 13.418], [4.32, 3.224, 8.436], [5.055, 3.026, 13.286], [8.34, 9.924, 12.709], [8.274, 3.189, 9.05], [10.861, 3.005, 10.037]], "held_atoms": [0, 1, 2, 3, 4, 5, 6, 7, 8, 9, 10, 11, 12, 13, 14, 15, 16, 17, 18, 19, 20, 21, 22, 23, 24, 25, 26, 27, 28, 29, 30, 31, 32, 33, 34, 35, 36, 37, 38, 39, 40, 41, 42, 43, 44, 45, 46, 47, 48, 49, 50, 51], "kicked_atoms": [94], "direction_of_the_kick": [0, 0, 1], "moves_of_over_0.2_Å_by_the_end_of_the_trial_at_10.96_eV": {"O 56": [0.1, 0.16, 0.09], "O 64": [0.04, 0.01, 0.32], "Al 78": [0.09, 0.01, 0.34], "O 81": [0.06, -0.06, 0.25], "Al 86": [-0.08, -0.11, 0.2], "O 88": [-0.17, -0.07, 0.26], "O 94": [-0.05, -1.04, 3.48], "F 96": [0.06, 0.08, 0.3]}}, "run_times": ["r²SCAN relaxation in VASP (103 atoms): 289 s on 32 vCPUs (Intel Xeon).", "single point in VASP (r²SCAN), 6 runs (102 to 103 atoms): 47 to 334 s each on 32 vCPUs (AMD EPYC, Intel Xeon).", "single points of a free atom or molecule in VASP, in several spin states (r²SCAN) (1 atoms): 37 s on 16 vCPUs (AMD EPYC).", "a leg of a r²SCAN trajectory in VASP, 3 runs (103 atoms): 2,408 to 3,133 s each on 32 vCPUs (AMD EPYC).", "single points in VASP (r²SCAN, r²SCAN+rVV10, PBEsol, RPBE), 2 runs (102 to 103 atoms): 62 to 90 s each on 32 vCPUs (AMD EPYC, Intel Xeon).", "single points of a free atom or molecule in VASP, in several spin states (r²SCAN, r²SCAN+rVV10, PBEsol, RPBE) (1 atoms): 45 s on 16 vCPUs (AMD EPYC).", "r²SCAN single point in VASP, with Bader's charges by critic2 (103 atoms): 87 s on 32 vCPUs (AMD EPYC).", "single points in VASP (r²SCAN, HSE06), 2 runs (102 to 103 atoms): 308 to 347 s each on 32 vCPUs (AMD EPYC, Intel Xeon).", "single points of a free atom or molecule in VASP, in several spin states (r²SCAN, HSE06) (1 atoms): 55 s on 16 vCPUs (AMD EPYC)."]}